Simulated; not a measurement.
{"formula": "YFe2B2C", "space_group": "I4/mmm", "property": "relaxed structure and formation energy", "method": {"name": "r²SCAN", "program": "dft", "known_error": "On magnetic metals in our tests, it missed measured formation enthalpies by 0.08 eV per atom and volumes by 2% on average. Its competing phases and elements may have used any of our builds. Put on one zero, their energies agreed within 0.13 meV per atom in nine of ten, but about one magnetic run in fifty ended in another state."}, "notes": ["A learned potential took the relaxation's first steps, and DFT finished it. No distortion of lower symmetry was looked for, except any that an order of spins or orbitals brings, so the crystal may be unstable against one.", "The hull is built from a list of measured and predicted phases of these elements, in the same method. Most of those were relaxed by a learned potential and then loosely by DFT, which in a few left the potential's cell as it was.", "In our tests the cohesive energies of 22 transition metals missed by 0.4 eV per atom on average, and a compound carries its elements' errors in proportion.", "The states at the Fermi level are averaged over about 0.1 eV.", "Our list of phases has no other structure of this formula, so none was compared.", "r²SCAN puts the magnetic metals Cr, Fe and Co too low in energy beside many of their compounds, so one that has been made can seem unstable, most of all where that element is among its competing phases. In our tests, the formation energies of CoSb, Co₂P, Zr₂Co, HfCo₂, FeGe, FeSi and Cr₃Si lay about 0.1 to 0.2 eV per atom above measured ones, but those of Pt's alloys with Cr or Fe (CrPt₃, FePt, FePt₃ and Fe₃Pt) lay about as far below.", "r²SCAN can give a metal moments that are too large, or that the real one lacks, and can choose the wrong order."], "structure": {"cell": {"a": 3.489, "c": 11.201}, "sites": [["Y", "2a", 0, 0, 0], ["Fe", "4d", 0, 0.5, 0.25], ["B", "4e", 0, 0, 0.3688], ["C", "2b", 0, 0, 0.5]], "relaxed_in": "r²SCAN", "before_relaxation": {"source": "a calculated one from the Alexandria database", "space_group": "I4/mmm", "cell": {"a": 3.489, "c": 11.004}, "sites": [["Y", "2a", 0, 0, 0], ["Fe", "4d", 0, 0.5, 0.25], ["B", "4e", 0, 0, 0.3645], ["C", "2b", 0, 0, 0.5]]}}, "values": {"formation_energy_eV_per_atom": -0.366, "energy_above_hull_meV_per_atom": 60, "cohesive_energy_eV_per_atom": 5.94, "band_gap_eV": 0.0, "states_at_fermi_level_per_eV_per_atom": 0.39, "unenhanced_sommerfeld_coefficient_mJ_per_K2_per_mol_of_atoms": 0.92, "density_g_per_cm3": 5.71, "volume_Å3_per_atom": 11.36, "magnetic_order": "antiferromagnetic", "kind_of_order_is_decided_in_this_method": true, "net_moment_μB_per_formula_unit": 0.0, "dimensions_of_bonding": 3, "is_polar": false, "nearest_neighbours_Å": {"B–C": 1.47, "Fe–B": 2.19, "Y–C": 2.47}, "neighbours": {"Y": "4 C at 2.47 Å, 8 B at 2.87 Å, 8 Fe at 3.30 Å and 4 Y at 3.49 Å", "Fe": "4 B at 2.19 Å, 4 Fe at 2.47 Å and 4 Y at 3.30 Å [FeB₄ tetrahedron, angles 105 to 112°]", "B": "1 C at 1.47 Å, 4 Fe at 2.19 Å and 4 Y at 2.87 Å", "C": "2 B at 1.47 Å (180° apart) and 4 Y at 2.47 Å"}, "lowest_mixture_of_other_formulas": [{"formula": "Fe2B", "space_group": "I4/mcm", "share_of_atoms": 0.484, "formation_energy_eV_per_atom": -0.243, "structure_is_from": "the Materials Project"}, {"formula": "Y4B3C4", "space_group": "P-1", "share_of_atoms": 0.401, "formation_energy_eV_per_atom": -0.607, "structure_is_by_analogy": true}, {"formula": "YFeB4", "space_group": "Pbam", "share_of_atoms": 0.062, "formation_energy_eV_per_atom": -0.586, "structure_is_from": "the Materials Project"}, {"formula": "YB2C2", "space_group": "P4/mbm", "share_of_atoms": 0.052, "formation_energy_eV_per_atom": -0.537, "structure_is_from": "the Materials Project"}], "energy_above_that_mixture_meV_per_atom": 60}, "notes_on_the_results": {"notes": ["Through its 4 C, Y shares edges with 4 Y, and corners with 4 Y (Y–C–Y 180°). That count leaves out Fe and B.", "The formation energy is relative to hcp Y (ferromagnetic in r²SCAN, unlike the real metal; the moments lower that metal by about 40 meV per Y atom), ferromagnetic bcc Fe, α-rhombohedral B and graphite."]}, "run_times": {"relaxation_and_ground_state": ["The learned potential PET-OMat, first guess at the structure, which DFT may not use (6 atoms): 8 s on 4 vCPUs (AMD EPYC).", "r²SCAN single point, 16 runs: from 7 s (6 atoms, 512 k-points, light settings) to 23 s (6 atoms, 1,200 k-points, spin-polarised) on 4 vCPUs (Intel Xeon), summing to 3.7 min.", "r²SCAN single point, 7 runs (spin-polarised): from 7 s (24 atoms, 128 k-points, light settings) to 16 s (12 atoms, 588 k-points) on 16 vCPUs, summing to 76 s.", "r²SCAN relaxation, 4 runs (spin-polarised): from 7 s (6 atoms, 576 k-points, 8 steps) to 15 s (12 atoms, 288 k-points, 7 steps) on 16 vCPUs, summing to 42 s.", "r²SCAN single point with band energies (12 atoms, 588 k-points, bands at 175 k-points, spin-polarised): 13 s on 16 vCPUs (AMD EPYC).", "Together these used 50 vCPU-minutes."]}}